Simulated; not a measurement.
{"formula": "C12H12Cl4N10Zn", "space_group": "P-1", "property": "Bader charges", "method": {"name": "r²SCAN+rVV10, with Bader's analysis of the density", "program": "our DFT code", "known_error": "In our tests on over 100 crystals, our DFT code's and VASP's mean charges of an element differed by 0.01 e in the median, and by about 0.3 e at most, in perchlorates, where our DFT code's match a calculation with all the electrons."}, "notes": ["Sites are numbered by element in the order of the structure's list, and are given only where an element's atoms differ by 0.05 e or more.", "A Bader charge is not an oxidation state: in a salt it's usually smaller, and in an alloy it also counts how the atoms share the space.", "Our own script averages the atoms' charges, and gives any maximum of the density on a bond between two like atoms of a non-metal or metalloid to those atoms.", "The remaining notes are on the crystal's structure and ground state.", "In a crystal of molecules, the gap in r²SCAN+rVV10 was typically 35 to 45% narrower than by G₀W₀ in our tests."], "structure": {"cell": {"a": 8.978, "b": 10.585, "c": 11.011, "alpha": 104.32, "beta": 99.85, "gamma": 107.61}, "sites": [["Zn", "2i", 0.2373, 0.2408, 0.2484], ["C", "2i", 0.006, 0.671, 0.3504], ["C", "2i", 0.0182, 0.5486, 0.2808], ["C", "2i", 0.0861, 0.7946, 0.328], ["C", "2i", 0.1739, 0.7937, 0.2354], ["C", "2i", 0.1811, 0.6678, 0.1669], ["C", "2i", 0.1933, 0.082, 0.8526], ["C", "2i", 0.2643, 0.6498, 0.066], ["C", "2i", 0.2551, 0.2049, 0.8254], ["C", "2i", 0.295, 0.9642, 0.6945], ["C", "2i", 0.3018, 0.8293, 0.6323], ["C", "2i", 0.3368, 0.2056, 0.7289], ["C", "2i", 0.3574, 0.0845, 0.6626], ["N", "2i", 0.1043, 0.5507, 0.1929], ["N", "2i", 0.2158, 0.9677, 0.7882], ["N", "2i", 0.221, 0.7132, 0.6584], ["N", "2i", 0.2515, 0.5226, 0.9913], ["N", "2i", 0.2528, 0.6111, 0.5872], ["N", "2i", 0.3401, 0.5457, 0.9108], ["N", "2i", 0.3501, 0.6677, 0.5225], ["N", "2i", 0.3593, 0.7532, 0.0344], ["N", "2i", 0.3842, 0.8028, 0.5456], ["N", "2i", 0.4019, 0.6829, 0.939], ["H", "2i", 0.0384, 0.5528, 0.7089], ["H", "2i", 0.065, 0.3307, 0.5794], ["H", "2i", 0.0797, 0.8929, 0.3817], ["H", "2i", 0.111, 0.4569, 0.1437], ["H", "2i", 0.1254, 0.0708, 0.9239], ["H", "2i", 0.1633, 0.8774, 0.8089], ["H", "2i", 0.2347, 0.8881, 0.2145], ["H", "2i", 0.2376, 0.2972, 0.8789], ["H", "2i", 0.3906, 0.6065, 0.4564], ["H", "2i", 0.3836, 0.3009, 0.7049], ["H", "2i", 0.4186, 0.0823, 0.5859], ["H", "2i", 0.4795, 0.7344, 0.8922], ["Cl", "2i", 0.018, 0.2258, 0.094], ["Cl", "2i", 0.1587, 0.172, 0.4104], ["Cl", "2i", 0.3613, 0.1039, 0.1492], ["Cl", "2i", 0.4137, 0.4645, 0.3022]], "relaxed_in": "r²SCAN+rVV10", "starting_structure": "a measured one from the Crystallography Open Database"}, "values": {"mean_charges_e": {"Zn": 1.16, "C": 0.35, "N": -0.59, "H": 0.28, "Cl": -0.69}, "charges_of_unlike_sites_e": {"C1": 0.03, "C2": 0.47, "C3": -0.02, "C4": 0.03, "C5": 0.51, "C6": 0.5, "C7": 1.04, "C8": 0.02, "C9": 0.52, "C10": 1.06, "C11": -0.01, "C12": 0.04, "N1": -1.35, "N2": -1.34, "N3": -0.64, "N4": -0.63, "N5": -0.04, "N6": -0.04, "N7": -0.31, "N8": -0.61, "N9": -0.64, "N10": -0.31, "H1": 0.18, "H2": 0.15, "H3": 0.13, "H4": 0.52, "H5": 0.17, "H6": 0.52, "H7": 0.16, "H8": 0.14, "H9": 0.54, "H10": 0.14, "H11": 0.13, "H12": 0.54}, "mean_basin_volumes_Å3": {"Zn": 12.5, "C": 9.9, "N": 13.8, "H": 4.7, "Cl": 33.6}}, "ground_state": {"method": "r²SCAN+rVV10", "program": "our DFT code", "energy_above_hull_meV_per_atom": 266, "magnetic_order": "none"}, "notes_on_the_results": {"notes": ["The remaining notes are on the crystal's structure and ground state.", "Its volume ends 6% smaller than in the measured structure from which it began. The calculation leaves out thermal and zero-point expansion."]}, "run_times": {"this_property": ["Our DFT code, r²SCAN+rVV10 single point with Bader charges (78 atoms, 48 k-points): 89 s on 16 vCPUs (Intel Xeon)."]}}